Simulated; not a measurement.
{"step": "MoO2(NH2)Cl2* → MoO2Cl2* + NH2*", "face": "β-Mo₂N(001)", "about": "Part of a network of reactions for the thermal atomic layer deposition of Mo2N on itself. The slab was cut from the crystal at rev-vdW-DF2's lattice (a = 4.244, c = 7.987 Å), and is 10.3 Å thick, with its lowest 67% of atoms held and Mo and N outermost. In rev-vdW-DF2 it had the lowest surface energy of 12 endings with the film's own formula, of 8 low-index faces that aren't polar, each in its smallest cell. In rev-vdW-DF2's tests of this slab with Cl, CO and an adatom, a finer k-mesh than the energies' moved an energy of adsorption by up to 0.03 eV (1.3%), a wider cell (where the site was the same) by 0.01 eV (0.4%), and more held layers by 0.01 eV (0.6%), where the percentages are of those energies' mean size. In rev-vdW-DF2 3.5% of the bulk crystal's phonon modes are imaginary, down to 125i cm⁻¹, so it may distort, though this slab didn't. By that functional's static energies this ending would take up more N wherever the film is stable, so a lone fragment here binds to a face that would probably be partly covered. Vibrations are taken on a rigid slab, so by the reduced mass the stretch of a bond to one of its N, other than H's, can be a quarter or more too low. The film is taken to be this form of the crystal, though it may grow in another, or be amorphous.", "method": "Plane-wave PAW DFT in our DFT code. rev-vdW-DF2 made the structures and vibrations, from starts that learned potentials proposed, and r²SCAN+rVV10, optB88-vdW and RPBE are single points on those structures. optB88-vdW is close kin to rev-vdW-DF2, so their agreement shows little, and RPBE has no dispersion, so it binds large fragments too weakly. A star marks what is adsorbed. Each fragment is alone in its cell on a clean face, where a film that grows is crowded and rough. Energies are electronic, with no zero-point energy unless they say so. The slab is Mo72N36, with its lowest 72 atoms held, in a cell of 1.08 nm² by 27.5 Å, with a dipole correction. Its k-mesh is 2×2 shifted for structures and 3×3 shifted for energies, which are extrapolated from a Gaussian smearing of 0.2 eV. Each energy had a search for lower electronic states. rev-vdW-DF2's also tested for a magnet, and the other methods have spin only where it found one. Wavenumbers are with the slab held still, so by the reduced mass the stretch of a bond to one of its atoms is too low, by up to about half where that atom is much the lighter. Reactants and products are each at their lowest found, and apart, from runs that aren't among those timed here. For a metal complex that any cycle doses, a whole silane, H2, O2, O3 and N2O, that is only among the forms in which it lands from the gas. Atoms count as bonded within 1.22 times the sum of their covalent radii plus 0.1 Å, and hollows of different stacking aren't told apart.", "search": "The learned potential PET-MAD began 18 scans and 40 guesses with the bonds half made, and refined the lowest, which it also tried at 24 other places. Another learned potential climbed from 32 copies of the lowest tops. DFT tried 2 of the lowest paths, and a lower one may exist. Moves between sites and conformers are taken to be faster than the step. One calculator jumped between all these structures, which is the likely cause of any warning on its trajectory's energy.", "known_errors": ["Against 15 barriers of small molecules on Ru, Rh, Ir and NiAl, derived from measurements (three are those of functionals that match molecular beams, one of them RPBE), the mean absolute error was 0.41 eV (46% of the mean size) in rev-vdW-DF2, 0.50 (55%) in r²SCAN+rVV10, 0.35 (39%) in optB88-vdW and 0.16 (18%) in RPBE. On average rev-vdW-DF2 put the 7 from the gas 0.56 eV (77%) too low, the 5 splittings on the surface 0.29 eV (31%) too low and the 3 recombinations 0.28 eV (22%) too high. In rev-vdW-DF2, 29 differences between them of over 0.2 eV (0.87 on average) were 58% off, and 86% had the right sign. So rev-vdW-DF2 missed our pass mark (0.2 eV and 25%, with differences under 50% off and 85% right in sign). RPBE met it. Trends between faces are barely tested. No measured case had a halogen, a precursor or a large ligand, or was on Mo or a silicide.", "In all 26 whole reactions that were checked against tabulated enthalpies (of metal halides, carbonyls and RuO₄), all four methods put the way from the gaseous precursor to the film too far uphill, by a mean 1.6 to 1.9 eV a molecule (47% to 57% of the mean size). Their spread doesn't show this error, and how it's shared among the steps is unknown.", "A random 162 steps were searched again on PET-MAD alone, about three times as hard and from another seed. In rev-vdW-DF2 its top was over 0.1 eV lower (about 14% of a typical barrier) in 24, and that much higher in 11. Only 10 of the lower ones were converged saddles that lead to the products, and those were at most 0.5 eV lower.", "As a test of the program alone, VASP made r²SCAN+rVV10 single points on the same structures for 1099 steps of smaller fragments without spin. Its barriers differed from our DFT code's by a mean 0.004 eV (0.6% of their mean size), and by at most 0.03."], "outcome": "The top is a saddle that was converged on DFT's forces, with a negative curvature along its mode. DFT relaxations from its two sides gave the structures before and after it. Those could stop at 0.05 eV/Å, so either may be a shelf and no true minimum.", "top_above_the_reactants_eV": {"rev-vdW-DF2": 0.52, "r²SCAN+rVV10": 0.54, "optB88-vdW": 0.51, "RPBE": 0.53, "range": "0.03 eV, 6% of their mean size (0.03 eV without RPBE)"}, "reaction_energy_eV": {"rev-vdW-DF2": -0.73, "r²SCAN+rVV10": -0.71, "optB88-vdW": -0.7, "RPBE": -0.48, "range": "0.25 eV, 38% of their mean size (0.03 eV without RPBE)", "signs": "agree"}, "rates": {"about": "By transition-state theory, at kT/h over the highest in free energy of the top and the two sides, with no tunnelling, diffusion or count of equivalent paths. Where two fragments meet, a constant is per site, and is to be multiplied by both coverages. The adsorbate's atoms vibrate harmonically on a rigid slab, with imaginary modes and those under 50 cm⁻¹ raised to that, which understates the entropy of what is loosely bound.", "°C": [200, 300, 400], "forward": {"rev-vdW-DF2_zero_point_change_to_the_top_eV": -0.03, "rev-vdW-DF2_prefactor_over_the_top_at_300_°C_per_s": "7.3e+12", "log10_rate_constant_per_s": {"rev-vdW-DF2": [7.6, 8.6, 9.2], "r²SCAN+rVV10": [7.5, 8.4, 9.1], "optB88-vdW": [7.7, 8.7, 9.3], "RPBE": [7.6, 8.5, 9.2], "range": [0.2, 0.3, 0.2], "range_without_RPBE": [0.2, 0.3, 0.2]}}, "backward": {"rev-vdW-DF2_zero_point_change_to_the_top_eV": -0.03, "rev-vdW-DF2_prefactor_over_the_top_at_300_°C_per_s": "1.8e+13", "log10_rate_constant_per_s": {"rev-vdW-DF2": [0.2, 2.5, 4.1], "r²SCAN+rVV10": [0.2, 2.5, 4.2], "optB88-vdW": [0.5, 2.8, 4.4], "RPBE": [2.7, 4.6, 5.9], "range": [2.5, 2.1, 1.8], "range_without_RPBE": [0.3, 0.3, 0.3]}}}, "in_rev-vdW-DF2": {"apart": {"MoO2(NH2)Cl2*": "Mo to 4 Mo; Cl to 1 Mo; N to 1 Mo; O to 1 Mo (×2)", "MoO2Cl2*": "Mo to 4 Mo; Cl to 1 Mo (×2); O to 1 Mo (×2)", "NH2*": "N to 2 Mo"}, "along_the_path": {"before": {"eV_against_the_top_on_the_structures_mesh": -0.5, "parting_Mo1–N4_Å": 2.18, "bonded": "Mo to 4 Mo; Cl to 1 Mo; N to 1 Mo; O to 1 Mo (×2)"}, "top": {"eV_against_the_top_on_the_structures_mesh": 0.0, "parting_Mo1–N4_Å": 2.84, "bonded": "Mo to 4 Mo; Cl to 1 Mo; N to 1 Mo; O to 1 Mo (×2)"}, "after": {"eV_against_the_top_on_the_structures_mesh": -0.54, "parting_Mo1–N4_Å": 3.69, "bonded": "Mo to 4 Mo; Cl to 1 Mo; N to 2 Mo; O to 1 Mo (×2)"}}, "at_the_top": {"bonds_to_the_slab_Å": {"Mo1–Mo(s)": [2.74, 2.89, 2.94, 3.03], "Cl2–Mo(s)": [2.44], "N4–Mo(s)": [2.04], "O7–Mo(s)": [1.94], "O8–Mo(s)": [2.04]}, "own_bonds_Å": {"Mo1–Cl2": 2.52, "Mo1–Cl3": 2.37, "N4–H5": 1.02, "N4–H6": 1.02, "Mo1–O7": 1.9, "Mo1–O8": 1.79}, "bader_charge_e": -1.7, "bader_charges_e": {"Mo1": 1.65, "Cl2": -0.56, "Cl3": -0.53, "N4": -1.17, "H5": 0.37, "H6": 0.39, "O7": -0.95, "O8": -0.9}, "work_function_eV": {"clean": 4.15, "with_it": 5.28}, "d_band_centre_of_the_bonded_atoms_when_clean_eV": -0.3, "largest_move_of_a_slab_atom_Å": 0.25, "wavenumbers_cm-1": "163i 68 76 108 135 146 166 202 211 242 280 314 332 425 480 506 542 609 644 689 721 1491 3361 3457", "structure_Å": "Mo1 0.00 0.00 1.82; Cl2 -1.58 1.92 2.22; Cl3 0.61 0.40 4.08; N4 2.22 1.77 1.64; H5 1.97 2.52 2.29; H6 2.65 1.00 2.16; O7 1.47 -1.20 1.78; O8 -1.36 -1.17 1.76; Mo(s) -1.51 -1.30 -0.27; Mo(s) 1.50 1.59 -0.27; Mo(s) -1.38 1.65 -0.19; Mo(s) 1.37 -1.32 -0.15"}}, "run_times": ["a search for a fragment's poses with the learned potential PET-MAD (116 atoms): 1,231 s on 16 vCPUs (Intel Xeon).", "a search for a step's saddles with the learned potential PET-MAD (116 atoms): 1,266 s on 16 vCPUs (Intel Xeon).", "rev-vdW-DF2 search for a saddle and its ends in our DFT code, with the learned potential PET-MAD choosing the steps (116 atoms): 1,845 s on 16 vCPUs (Intel Xeon).", "rev-vdW-DF2 relaxation of a slab in our DFT code (108 atoms): 56 s on 16 vCPUs (AMD EPYC).", "rev-vdW-DF2 single point on a slab in our DFT code, with a search for lower electronic states, 3 runs (108 to 116 atoms): 31 to 1,487 s each on 16 vCPUs (AMD EPYC, Intel Xeon).", "r²SCAN+rVV10 single point on a slab in our DFT code, with a search for lower electronic states, 2 runs (108 to 116 atoms): 227 to 278 s each on 16 vCPUs (AMD EPYC, Intel Xeon).", "optB88-vdW single point on a slab in our DFT code, with a search for lower electronic states, 2 runs (108 to 116 atoms): 79 to 95 s each on 16 vCPUs (AMD EPYC, Intel Xeon).", "RPBE single point on a slab in our DFT code, with a search for lower electronic states, 2 runs (108 to 116 atoms): 59 to 122 s each on 16 vCPUs (AMD EPYC, Intel Xeon).", "searches for saddles and their ends with a learned potential, and not DFT (116 atoms): 30 s on one shared H100.", "rev-vdW-DF2 force constants of an adsorbate by finite differences in our DFT code, 2 runs (116 atoms): 1,010 to 1,176 s each on 16 vCPUs (AMD EPYC, Intel Xeon)."]}